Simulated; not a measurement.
{"film": "phosphosilicate glass with one P to eight Si", "gas": "Xe", "method": "Plane-wave PAW DFT in VASP 6.6.1, at Γ, in fixed periodic cells with one neutral molecule or atom of the gas. The learned potential PET-MAD-S 1.6, with D3, proposed the sites and paths, and chose the optimiser's steps. Any structure here was then relaxed on r²SCAN+rVV10's own forces, with a cutoff of 400 eV and VASP's standard PAW datasets for most non-metals. Those settings also gave the vibrations, and leave multiple bonds such as N₂'s about 1% too long. Energies are single points at those structures, with more accurate datasets and a cutoff of 600 eV, in r²SCAN+rVV10, rev-vdW-DF2, PBE0-D3(BJ) and r²SCAN. The last lacks long-range dispersion, and any of them may prefer another site or path than the first's. Spin is assumed to be absent. Energies have no zero-point or thermal term, unless they say so.", "cells": "The film is modelled by 5 periodic cells, with no surface, which were chosen from 12 for a low energy and a wide gap. Each was built from chosen groups, with no dangling bond, by Wooten, Winer and Weaire's bond switching on our own rough springs, at a chosen 2.2 g/cm³, so its chemistry is assumed, and a deposited film has more defects. The learned potential PET-MAD-S 1.6 then relaxed each, with or without a brief anneal, and kept whichever of 50 or more local disturbances lowered it, and r²SCAN+rVV10 relaxed it to zero stress. This case tried 5 of them, with their atoms relaxed again in VASP.", "check_against_measurements": "This case has no verdict of its own. r²SCAN+rVV10's medians, with zero-point energy, were compared with measurements by marks that were set beforehand. Plain, melt-quenched amorphous SiO₂ passes, against silica glass. For He, Ne, H₂, O₂, Ar and N₂ the barriers to diffusion are off by 0.11 eV (14%) on average, and the permeabilities, at 200 to 1,000 °C, by a factor of 5. With Kr too, the permeabilities' activation energies are off by 0.16 eV (19%). Ar's barriers are too high, and O₂'s and N₂'s too low. SiO₂ of ordinary density that was built by bond switching is too open: its permeabilities are about 30 times too high, and their activation energies just miss their mark of 25%. A looser set of four barriers to diffusion, whose real films may differ from these cells, is off by 44%, and misses its mark of 35%. He's in amorphous ZrSiO₄ is within 1%, and water's is too low by under 10% in SiO₂ and by about a quarter in porous SiCOH, but H₂'s in hydrogenated carbon is six times too high. Against membranes that probably have pores or defects, with no mark, the activation energies of He and H₂ in SiC:H are six to eight times too high, and in the most methylated SiCOH, He's is about 20% too high and CO₂'s a third of the measured one. So a deposited film may pass a gas far more easily than these cells do.", "known_errors": "These are of the barrier to permeation in r²SCAN+rVV10, with percentages of the values' mean size. A case's cells scatter by 0.42 eV (37%) on average, as a standard deviation, so a median of five is itself rough. In cells of 22 films, nearly all of light elements, eight k-points or single points in a second code (our DFT code) each moved it by under 0.01 eV (under 1%) on average. Relaxing at the final settings moved it by 0.02 eV (1%), mostly through one cell that fell by a fifth. In the learned potential, eight copies of the cell with one molecule lowered it by 0.04 eV (3%) on average, and by up to 0.12 eV, in the 20 that converged. A harder search from another seed gave the same value, to 0.03 eV, in 24 of 28 cells, a lower one in two, a higher one in one, and no path in one. ", "film_alone": {"atoms_in_a_cell": {"Si": 32, "P": 4, "O": 74}, "density_g_per_cm3": 2.31, "median_gap_at_Γ_eV": {"r²SCAN+rVV10": 5.77, "rev-vdW-DF2": 5.05, "PBE0-D3(BJ)": 7.79, "r²SCAN": 5.9}}, "definitions": "A cell's path is the lowest that was found on which the gas can go on without end, in any one direction, through the periodic film. A window is a narrow place between two voids, and a top is a maximum of the energy along a path. The barrier to permeation is the highest top's energy minus the free gas's, and is negative where the whole path lies below that. The barrier to diffusion is that top's energy minus the cell's lowest site's, for a gas that has come to equilibrium among the sites. The gas has to stay whole, with no new covalent bond, though it may bind to a metal's ion, and H₂O, NH₃, HF and H₂ to any cation. Nothing here includes pinholes, cracks, grain boundaries, pores wider than a cell or transport after a reaction, any of which can carry far more in a real film. The potential searched the windows, dropping any hop in which the gas reacts, and it alone shows that a path joins up. DFT converged those of its tops that could be the highest, and their rivals, and then relaxed to both sides of the highest. A ring is a loop of the film's bonds at that top. The gas is followed in straight lines from the top to the minima on both sides, and may cross the smallest ring well before or after the top, which counts only if that ring is still whole. A larger ring is also named if one was found around the gas at the top. A top's lowest vibration is taken for the one along the path, and is left out. The gas's vibrations are harmonic, with the film held. One whose force constant is negative or under 0.05 eV/Å² is listed as soft, and is raised to that wherever it's used. The film's strain energy is that of its atoms as they stand, with the gas taken away, minus the relaxed film's. Two of the film's atoms count as bonded up to 0.33 Å beyond their covalent radii's sum, but not a metal to a metal, Si or Ge, nor two cations that only share an edge. A bond is listed as broken or made only if their distance also changes by more than 0.5 Å.", "cells_with_a_value": 5, "doubts": ["Some of these results are doubtful; see the notes after them."], "median_barrier_to_permeation_eV": {"r²SCAN+rVV10": 2.31, "rev-vdW-DF2": 2.35, "PBE0-D3(BJ)": 2.23, "r²SCAN": 2.73}, "methods_with_dispersion_agree_on_that": {"on_the_sign": true, "spread_eV": 0.12, "as_a_percent_of_r²SCAN+rVV10's": 5}, "median_barrier_to_diffusion_eV": {"r²SCAN+rVV10": 2.34, "rev-vdW-DF2": 2.4, "PBE0-D3(BJ)": 2.32, "r²SCAN": 2.39}, "r²SCAN+rVV10's_medians_with_the_gas's_zero-point_energy_eV": {"permeation": 2.33, "diffusion": 2.35}, "rough_permeability": {"about": "By transition-state theory at each cell's highest top alone: (kT/h) × (q_top/q_gas) × exp(−E/kT) × L²/(3V) ÷ RT. E is the barrier to permeation with no zero-point energy, L the path's repeat and V the cell's volume. q_top is the partition function of the gas's vibrations there, less the lowest, and q_gas the free ideal gas's in a unit volume, both from the bottoms of their wells. Every method takes r²SCAN+rVV10's vibrations. For a dilute gas, the flux through a film is this times the difference in pressure, divided by the thickness. It leaves out other paths and tops, tunnelling, the film's own motion and any change in the film on heating. It's therefore uncertain by a power of ten at best, and by many where the barrier is high, the film is cold or the cells differ.", "median_log10_of_mol_per_m_s_Pa": {"25 °C": {"r²SCAN+rVV10": -53.9, "rev-vdW-DF2": -54.6, "PBE0-D3(BJ)": -52.6, "r²SCAN": -61.0}, "200 °C": {"r²SCAN+rVV10": -39.4, "rev-vdW-DF2": -39.8, "PBE0-D3(BJ)": -38.5, "r²SCAN": -43.8}, "400 °C": {"r²SCAN+rVV10": -32.0, "rev-vdW-DF2": -32.3, "PBE0-D3(BJ)": -31.4, "r²SCAN": -35.1}, "900 °C": {"r²SCAN+rVV10": -24.5, "rev-vdW-DF2": -24.7, "PBE0-D3(BJ)": -24.1, "r²SCAN": -26.3}}, "r²SCAN+rVV10's_in_each_cell": {"25 °C": [-59.5, -48.6, -54.2, -53.9, -48.5], "200 °C": [-42.8, -36.0, -39.5, -39.4, -35.9], "400 °C": [-34.3, -29.6, -32.1, -32.0, -29.5], "900 °C": [-25.7, -23.0, -24.5, -24.5, -23.0]}}, "by_cell": {"cell 1": {"search": "The potential tried 73 windows and relaxed 19 hops among 16 sites, in 14,177 force calls. The path repeats after 16.5 Å. DFT was run at 1 of its 4 tops, and at 4 of rival paths.", "highest_top": {"energy_above_the_free_gas_eV": {"r²SCAN+rVV10": 2.65, "rev-vdW-DF2": 2.53, "PBE0-D3(BJ)": 2.67, "r²SCAN": 3.09}, "r²SCAN+rVV10": {"it_is": "a converged saddle", "zero-point_energy_above_the_free_gas's_eV": 0.02, "gas's_wavenumbers_per_cm": [100, 160], "nearest_contacts_Å": "Xe···O 2.74, Xe···O 2.95, Xe···O 2.97, Xe···O 3.08, Xe···Si 3.12, Xe···O 3.15", "gas's_Bader_charge": 0.06, "from_its_centre_to_the_untouched_film's_nearest_atom_Å": 1.81, "film's_largest_move_Å": "O 1.12", "film's_strain_energy_eV": 1.65, "film's_bonds_changed": "none", "film's_atoms_within_4_Å_of_that_centre": "O 2.54 0.93 -0.41; O -2.85 -0.73 0.30; O -1.42 0.11 2.61; O -1.42 -2.25 -1.55; Si -2.61 -1.18 -1.24; O 1.24 2.64 1.19; O 1.71 -0.60 -2.58; Si -2.75 0.15 1.68; O -2.44 0.10 -2.24; Si 2.70 0.50 -1.95; Si 2.65 1.94 0.82; O -1.26 -2.46 1.97; O 1.17 -0.13 3.37; O -3.04 1.69 1.27; O 1.06 -3.04 -1.96; Si -0.40 -3.47 -1.42; Si -0.39 -0.06 3.83; O 3.12 1.16 2.14"}}, "barrier_to_diffusion_eV": {"r²SCAN+rVV10": 2.84, "rev-vdW-DF2": 2.65, "PBE0-D3(BJ)": 2.86, "r²SCAN": 2.9}, "the_step_across_that_top_in_r²SCAN+rVV10": {"gas's_move_Å": 5.0, "film's_largest_move_Å": 0.8, "smallest_ring_found_that_the_gas_passes_through": "Si₈O₈", "top_above_the_minima_on_its_two_sides,_at_the_relaxations'_settings_eV": [1.89, 1.75]}}, "cell 2": {"search": "The potential tried 72 windows and relaxed 10 hops among 18 sites, in 9,339 force calls. The path repeats after 11.4 Å. DFT was run at 1 of its 4 tops, and at 0 of rival paths.", "highest_top": {"energy_above_the_free_gas_eV": {"r²SCAN+rVV10": 2.0, "rev-vdW-DF2": 2.12, "PBE0-D3(BJ)": 1.95, "r²SCAN": 2.4}, "r²SCAN+rVV10": {"it_is": "a converged saddle", "zero-point_energy_above_the_free_gas's_eV": 0.01, "gas's_wavenumbers_per_cm": [80, 140], "nearest_contacts_Å": "Xe···O 2.76, Xe···O 2.85, Xe···O 3.08, Xe···O 3.12, Xe···O 3.32, Xe···O 3.40", "gas's_Bader_charge": 0.06, "from_its_centre_to_the_untouched_film's_nearest_atom_Å": 2.09, "film's_largest_move_Å": "O 0.90", "film's_strain_energy_eV": 1.23, "film's_bonds_changed": "none", "film's_atoms_within_4_Å_of_that_centre": "O 1.45 -2.29 0.50; O -0.82 2.50 -1.11; O -1.89 -0.93 2.25; O -0.40 0.51 -3.06; O -2.21 1.64 1.86; O -0.11 3.01 1.57; Si -0.61 2.09 -2.66; Si -0.23 3.51 0.03; Si 1.19 -2.61 2.06; O 1.42 -1.32 2.99; Si -2.96 0.24 1.98; Si 2.55 -2.42 -0.66; O 3.36 -1.01 -0.89; Si -1.10 2.45 2.73; O -0.32 -3.11 2.24; O 1.77 -2.84 -2.00; O -3.88 -0.15 0.69; Si -1.79 -2.52 2.49"}}, "barrier_to_diffusion_eV": {"r²SCAN+rVV10": 2.34, "rev-vdW-DF2": 2.4, "PBE0-D3(BJ)": 2.32, "r²SCAN": 2.39}, "the_step_across_that_top_in_r²SCAN+rVV10": {"gas's_move_Å": 8.7, "film's_largest_move_Å": 0.3, "smallest_ring_found_that_the_gas_passes_through": "Si₁₀PO₁₁", "larger_ring_found_around_the_gas_at_the_top": "Si₁₁PO₁₂", "top_above_the_minima_on_its_two_sides,_at_the_relaxations'_settings_eV": [2.18, 2.41]}}, "cell 3": {"search": "The potential tried 71 windows and relaxed 24 hops among 26 sites, in 15,741 force calls. The path repeats after 11.5 Å. DFT was run at 5 of its 7 tops, and at 0 of rival paths.", "highest_top": {"energy_above_the_free_gas_eV": {"r²SCAN+rVV10": 2.33, "rev-vdW-DF2": 2.35, "PBE0-D3(BJ)": 2.3, "r²SCAN": 2.78}, "r²SCAN+rVV10": {"it_is": "a converged saddle", "zero-point_energy_above_the_free_gas's_eV": 0.02, "gas's_wavenumbers_per_cm": [90, 160], "nearest_contacts_Å": "Xe···O 2.79, Xe···O 2.89, Xe···O 2.94, Xe···O 3.00, Xe···Si 3.04, Xe···O 3.11", "gas's_Bader_charge": 0.07, "from_its_centre_to_the_untouched_film's_nearest_atom_Å": 2.3, "film's_largest_move_Å": "O 0.84", "film's_strain_energy_eV": 1.26, "film's_bonds_changed": "none", "film's_atoms_within_4_Å_of_that_centre": "O -1.46 1.84 1.50; O -0.65 -0.44 2.78; O 0.19 -2.53 -1.47; O 0.66 -0.28 -2.91; Si 1.27 -1.62 -2.24; O 2.53 -1.26 -1.29; O 2.82 1.26 -0.43; O -1.37 2.31 -1.70; Si -1.59 0.87 2.80; O 1.02 2.89 -1.45; Si 0.21 -1.79 3.03; O -2.20 -1.68 -2.24; O 0.11 -3.04 2.01; Si -1.35 -2.95 -1.67; Si 2.32 2.79 -0.47; O -3.61 -0.22 -0.65; Si 3.53 0.02 -1.22; O 1.76 -1.28 3.09; P -0.41 3.55 -1.47; O -2.02 -3.37 -0.31; P -3.36 -0.66 -2.02; Si -1.67 3.40 1.23; O -0.70 3.92 0.02"}}, "barrier_to_diffusion_eV": {"r²SCAN+rVV10": 2.63, "rev-vdW-DF2": 2.6, "PBE0-D3(BJ)": 2.61, "r²SCAN": 2.69}, "the_step_across_that_top_in_r²SCAN+rVV10": {"gas's_move_Å": 5.7, "film's_largest_move_Å": 0.9, "smallest_ring_found_that_the_gas_passes_through": "Si₆P₂O₈", "larger_ring_found_around_the_gas_at_the_top": "Si₉PO₁₀", "top_above_the_minima_on_its_two_sides,_at_the_relaxations'_settings_eV": [0.12, 2.62]}}, "cell 4": {"search": "The potential tried 71 windows and relaxed 10 hops among 17 sites, in 10,532 force calls. The path repeats after 11.9 Å. DFT was run at 1 of its 2 tops, and at 1 of rival paths.", "highest_top": {"energy_above_the_free_gas_eV": {"r²SCAN+rVV10": 2.31, "rev-vdW-DF2": 2.45, "PBE0-D3(BJ)": 2.23, "r²SCAN": 2.73}, "r²SCAN+rVV10": {"it_is": "a converged saddle", "zero-point_energy_above_the_free_gas's_eV": 0.02, "gas's_wavenumbers_per_cm": [100, 160], "nearest_contacts_Å": "Xe···O 2.89, Xe···O 2.90, Xe···O 3.01, Xe···O 3.02, Xe···O 3.03, Xe···Si 3.07", "gas's_Bader_charge": 0.06, "from_its_centre_to_the_untouched_film's_nearest_atom_Å": 2.21, "film's_largest_move_Å": "O 0.93", "film's_strain_energy_eV": 1.36, "film's_bonds_changed": "none", "film's_atoms_within_4_Å_of_that_centre": "O 2.46 0.19 1.50; O 0.68 -1.92 2.06; O -0.93 -0.43 -2.83; O 2.26 1.97 -0.36; O -2.34 1.34 -1.39; Si -1.25 1.12 -2.57; O -2.98 -0.21 0.75; O 0.15 1.92 -2.51; Si 2.18 -1.30 2.10; Si -3.06 1.25 0.06; O -0.88 -2.81 -1.69; P 3.01 1.43 0.76; Si -1.71 -1.79 -2.58; O -2.49 2.38 1.08; O -1.84 -1.66 2.65; Si -0.69 -2.74 2.31; O 1.14 -3.59 -0.16; O -3.07 -1.53 -1.72; Si -3.21 -0.93 2.16"}}, "barrier_to_diffusion_eV": {"r²SCAN+rVV10": 2.03, "rev-vdW-DF2": 2.01, "PBE0-D3(BJ)": 1.98, "r²SCAN": 2.03}, "the_step_across_that_top_in_r²SCAN+rVV10": {"gas's_move_Å": 6.7, "film's_largest_move_Å": 0.4, "smallest_ring_found_that_the_gas_passes_through": "Si₈O₈", "larger_ring_found_around_the_gas_at_the_top": "Si₉PO₁₀", "top_above_the_minima_on_its_two_sides,_at_the_relaxations'_settings_eV": [1.48, 2.03]}}, "cell 5": {"search": "The potential tried 72 windows and relaxed 28 hops among 27 sites, in 18,430 force calls. The path repeats after 11.6 Å. DFT was run at 1 of its 7 tops, and at 1 of rival paths.", "highest_top": {"energy_above_the_free_gas_eV": {"r²SCAN+rVV10": 2.0, "rev-vdW-DF2": 1.88, "PBE0-D3(BJ)": 2.02, "r²SCAN": 2.42}, "r²SCAN+rVV10": {"it_is": "a converged saddle", "zero-point_energy_above_the_free_gas's_eV": 0.01, "gas's_wavenumbers_per_cm": [100, 120], "nearest_contacts_Å": "Xe···O 3.06, Xe···O 3.07, Xe···O 3.11, Xe···O 3.18, Xe···O 3.18, Xe···O 3.18", "gas's_Bader_charge": 0.06, "from_its_centre_to_the_untouched_film's_nearest_atom_Å": 2.83, "film's_largest_move_Å": "O 1.53", "film's_strain_energy_eV": 1.43, "film's_bonds_changed": {"broken": {"Si–O": 1}, "made": {"Si–O": 1}}, "film's_atoms_within_4_Å_of_that_centre": "O -0.28 -1.63 -2.57; O 1.66 0.35 -2.55; O 2.40 1.93 -0.43; O -2.83 0.94 -1.08; O 0.13 -3.14 -0.49; O -1.93 2.34 0.97; O -1.03 -0.91 2.88; O 0.97 -2.40 1.94; O 1.48 0.01 2.90; O -2.99 -0.13 1.30; O 0.20 3.32 0.06; Si 0.55 -1.30 3.02; Si -3.06 1.26 0.51; Si 1.72 3.00 0.59; O 1.54 2.41 2.05; Si 1.10 -1.03 -3.20; Si 2.64 1.51 -1.97; Si -2.50 -1.29 2.33; Si -0.56 -3.10 -1.94; Si 0.64 -3.64 0.95; Si 1.18 1.54 3.35; P -1.07 3.67 0.93; O -2.33 -2.76 1.69"}}, "barrier_to_diffusion_eV": {"r²SCAN+rVV10": 2.1, "rev-vdW-DF2": 1.9, "PBE0-D3(BJ)": 2.14, "r²SCAN": 2.16}, "the_step_across_that_top_in_r²SCAN+rVV10": {"gas's_move_Å": 0.1, "film's_largest_move_Å": 2.3, "top_above_the_minima_on_its_two_sides,_at_the_relaxations'_settings_eV": [0.82, 0.98]}}}, "notes_on_the_results": {"doubts": ["Across cell 5's highest top the gas's centre moves only 0.1 Å, so there it only turns or shifts, and a lower path may avoid that.", "At cell 5's highest top, the film has settled 0.36 eV below its first form, even with the gas taken out, so that energy counts from the settled film.", "At cell 5's lowest site, the film has settled 0.36 eV below its first form, even with the gas taken out, so that energy counts from the settled film."]}, "run_times": ["r²SCAN+rVV10 relaxation and vibrations of the free gas, in VASP (1 atoms): 48 s on 16 vCPUs (AMD EPYC).", "single points in r²SCAN+rVV10, then rev-vdW-DF2, then r²SCAN, then PBE0-D3(BJ), in VASP, 18 runs (1 to 111 atoms): 169 to 2,178 s each on 16 vCPUs (AMD EPYC, Intel Xeon).", "r²SCAN+rVV10 relaxation of the film alone, in VASP, 11 runs (110 atoms): 235 to 772 s each on 16 vCPUs (AMD EPYC, Intel Xeon).", "the search for sites and paths with the learned potential PET-MAD-S 1.6, 5 runs (111 atoms): 1,491 to 4,173 s each on 16 vCPUs (AMD EPYC, Intel Xeon).", "r²SCAN+rVV10 relaxation of the gas at a site, in VASP, 11 runs (111 atoms): 164 to 413 s each on 16 vCPUs (AMD EPYC, Intel Xeon).", "r²SCAN+rVV10 search for the saddle at a top, in VASP, 15 runs (111 atoms): 331 to 753 s each on 16 vCPUs (AMD EPYC, Intel Xeon).", "r²SCAN+rVV10 relaxations from both sides of the highest top, in VASP, 5 runs (111 atoms): 1,463 to 2,489 s each on 16 vCPUs (AMD EPYC, Intel Xeon).", "single points in r²SCAN+rVV10, in VASP, 10 runs (110 atoms): 261 to 360 s each on 16 vCPUs (AMD EPYC, Intel Xeon).", "r²SCAN+rVV10 vibrations of the gas in the held film, in VASP, 10 runs (111 atoms): 347 to 659 s each on 16 vCPUs (AMD EPYC, Intel Xeon)."]}